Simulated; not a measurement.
{"formula": "PbGa2I2Br2", "space_group": "C2/m", "property": "effective masses", "method": {"name": "r²SCAN+rVV10 without spin–orbit coupling or phonons, as the bare bands' conductivity masses, averaged over each edge's carriers at 300 K", "program": "The DFT code and BoltzTraP2 26.3.1", "known_error": "Without spin–orbit coupling, masses in compounds of Tl, Pb, Bi, Po or At can be far off, and in our tests on two lead chalcogenides were about four times the measured ones or more."}, "notes": ["A carrier's mass is the harmonic mean over directions.", "The distance to the next band is the least at one k-point, among the states within 0.1 eV of the edge.", "Spin–orbit coupling on its heavy atoms can change the masses markedly.", "Coordinates of k are in the reciprocal axes of the conventional cell.", "The remaining notes are on the crystal's structure and ground state.", "Without spin–orbit coupling, the gap in r²SCAN+rVV10 of a halide of Tl or Pb is typically about 10% too narrow.", "With spin–orbit coupling a gap in r²SCAN+rVV10 is usually too narrow, so it needn't be nearer the real one than the gap without."], "structure": {"cell": {"a": 14.865, "b": 4.403, "c": 8.864, "beta": 120.03}, "sites": [["Pb", "2a", 0, 0, 0], ["Ga", "4i", 0.129, 0, 0.5336], ["I", "4i", 0.4519, 0, 0.215], ["Br", "4i", 0.2172, 0, 0.3059]], "relaxed_in": "r²SCAN+rVV10", "starting_structure": "a calculated one from the Alexandria database"}, "values": {"electron_mass_mₑ": 0.5, "electron_masses_by_direction_mₑ": {"along b": 0.3, "normal to the bc plane": 0.48, "along c": 1.8}, "electron_mass_within_layers_mₑ": 0.41, "electron_density_of_states_mass_mₑ": 0.61, "effective_density_of_conduction_states_at_300_K_per_cm3": 1.2e+19, "conduction_bottom_at": "zone-boundary point k = (0, 0, 0.5)", "distance_to_the_next_conduction_band_eV": 0.6, "hole_mass_mₑ": 0.88, "hole_masses_by_direction_mₑ": {"at 3° from c": 0.63, "along b": 0.87, "at 3° from the normal to the bc plane": 1.5}, "hole_mass_within_layers_mₑ": 0.94, "hole_density_of_states_mass_mₑ": 1.9, "effective_density_of_valence_states_at_300_K_per_cm3": 6.6e+19, "valence_top_at": "near k = (1, 0.39, 0)", "distance_to_the_next_valence_band_eV": 0.29}, "ground_state": {"method": "r²SCAN+rVV10", "program": "dft", "energy_above_hull_meV_per_atom": 105, "magnetic_order": "none"}, "run_times": {"this_property": ["r²SCAN+rVV10 single point with band energies, 2 runs (7 atoms, 45 k-points): 14 s (bands at 1 k-point) and 17 s (bands at 64 k-points) on 4 vCPUs (Intel Xeon).", "r²SCAN+rVV10 single point with band energies, 5 runs (7 atoms, 45 k-points): from 7 s (bands at 88 k-points) to 17 s (bands at 320 k-points) on 16 vCPUs (Intel Xeon), summing to 60 s.", "BoltzTraP2, band interpolation and Boltzmann transport (7 atoms, 5 bands, 648 irreducible k-points): 25 s on 4 vCPUs (Intel Xeon).", "Together these used 20 vCPU-minutes."]}}